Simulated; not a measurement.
{"formula": "GaP", "space_group": "F-43m", "property": "the elastic constants, and the bulk, shear and Young's moduli", "method": {"name": "small strains, starting from the crystal as relaxed in BLYP", "program": "our DFT code", "run_in": "BLYP", "as_run": ["Our DFT code strained the relaxed crystal, in BLYP."], "in_general": "The cell is strained slightly along each independent direction, its atoms are relaxed, and the elastic constants are read from the stresses, in the ground state's own method and magnetic order. The moduli are Hill's means for a dense polycrystal at 0 K. They say how a perfect crystal gives at first, and nothing of when it yields or breaks. Our DFT code, VASP or ABINIT gives the forces and stresses, and our own scripts fit the constants to them. Outside our DFT code they also relax the atoms, and they correct VASP's stress for its cutoff."}, "notes": ["Our DFT code strained the relaxed crystal, in BLYP."], "structure": {"cell": {"a": 5.597}, "sites": [["Ga", "4a", 0, 0, 0], ["P", "4c", 0.25, 0.25, 0.25]], "relaxed_in": "BLYP", "starting_structure": "a measured one from the Crystallography Open Database"}, "values": {"bulk_modulus_in_GPa": 65, "shear_modulus_in_GPa": 49, "Young's_modulus_in_GPa": 118}, "notes_on_the_results": {"notes": ["Elastic constants in GPa (atoms relaxed under strains of about 1%): C₁₁ = 113, C₁₂ = 40.8, C₄₄ = 60.8.", "A polycrystal, by Hill's mean: bulk modulus 64.9 GPa, shear modulus 49.3 GPa, Young's modulus 118 GPa, Poisson's ratio 0.20."]}, "run_times": {"this_calculation": ["Our DFT code, BLYP relaxation in a fixed cell for the elastic constants, 2 runs (2 atoms, 432 k-points, 3 steps): 4 s each on 4 vCPUs (Intel Xeon)."]}}